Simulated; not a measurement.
{"property": "core-level binding energies and their shifts (XPS)", "surface": "bare cubic TaN(100), distorted", "species": "B2H6 (diborane), after a reaction on the surface. 1 of its B is bonded to 1 N and 1 Ta of the surface; 2 of its H are each bonded to 1 Ta of the surface; 1 of its B is bonded to 1 Ta of the surface. It has rearranged. Within the adsorbate 1 B–H bond opened.", "slab": "The slab was cut from the bulk crystal, with 3 atomic layers. The lowest is held at the bulk's places. The best arrangements from annealing with the learned potential PET-MAD-S were at most 0.01 eV lower in DFT. Here its cell has 48 Ta, 48 N, 2 B and 6 H in all, on 1.54 nm², which makes 0.65 of the added species per nm². Real cubic TaN has vacancies. This perfect, thin slab distorts, which lifts one top N in four and lowers the energy by about 0.17 eV for each top Ta. That pattern is this cell's, not a measured one, and an adsorbate can change it. The clean face is metastable, as a rearranged form of a slab of 64 atoms lies about 0.9 eV lower in r²SCAN+rVV10.", "definition": "A binding energy is the energy that takes one electron out of that atom's core shell, with the other electrons relaxed and the nuclei held, as in the main line of an X-ray photoelectron spectrum (XPS). It counts from the Fermi level. For a shift from a gas, the clean face's work function is added. A shift is this line less the other, so that a positive one is a higher binding energy. Its initial-state part is the change in the depth of the shell's Kohn–Sham level without a hole, and its final-state part is the rest, which is negative where the hole is better screened. Satellites, multiplets and vibrations are left out.", "method": "Plane-wave PAW DFT in VASP 6.6.1, in r²SCAN, RPBE and PBEsol, all on that one structure, with a cutoff of 450 eV, real-space projectors, Gaussian smearing of 0.15 eV, a Γ-centred 3×3 mesh, and the Coulomb kernel cut off across the vacuum. The PAW files are Ta_pv, N_GW, B and H. Each energy is the difference of two self-consistent total energies, with and without the hole (ΔSCF). The hole is spherical and has no spin, and the rest of the core is frozen. The runs have no spin. The electron goes to the Fermi level. Our own classical correction, for a charge and its mirror image with the calculated dipole, takes out the repulsion of the hole's periodic images. Charges are Bader's, from critic2, and count the hole's own. They're only a rough guide to a shift, since a hole makes its atom's basin swell, and the border between two atoms of one element moves easily. So a species' gain of Bader electrons overstates what the hole draws from the slab, most of all where its atom is bonded to the surface. A bond here is a distance within about 0.4 Å of the sum of two covalent radii.", "scale": "The calculation gives only differences, so each functional is made to match one measured line of each element, which no shift depends on: B 1s at 199.98 eV in BCl3 gas (as given by Beach, 1985); Ta 4f7/2 at 21.6 eV from the Fermi level in tantalum (as given by the X-Ray Data Booklet); N 1s at 405.52 eV in NH3 gas (as given by Jana and Herbert, 2023).", "known_errors": "Our lab check was on faces of metals, clean and with atoms or small molecules. r²SCAN missed 19 measured shifts of the substrate's own top atoms by 0.07 eV on average, or 20% of their mean size (RPBE by 0.06 eV and PBEsol by 0.06 eV), and by 0.1 at most, and had the right sign in 15 of the 15 of 0.2 eV or more. It missed 34 binding energies by 0.20 eV on average, or 0.05% (RPBE by 0.26 eV and PBEsol by 0.27 eV), and by 0.7 at most. In a change of those from one species or surface to another it missed by 0.29 eV, or 23% of the changes' mean size. That met our own marks. It had no case like this one, with such a species on this sort of substrate, so these values' errors may be larger. The scale of Ta is set in a metallic crystal, and carries over to other materials less well. On such scales r²SCAN's binding energies of gases were off from measurements by -0.1 to +0.1 eV for Sn, -1.2 to -0.3 eV for Ti, -1.1 to -0.3 eV for Cr, +0.3 to +0.4 eV for Fe and +0.2 to +0.9 eV for Co (at most 0.3%), and no other element was tested. A distance between such a line and another element's has that error too, and shifts between like compounds should be surer. On the molecules by which we chose the PAW files, r²SCAN's shifts differed on average from those of all-electron PySCF, whose whole core relaxes, by 0.10 eV for B (3%; 5 molecules; 0.12 eV in the final-state part alone), 0.19 eV for Ta (6%; 3 molecules; 0.07 eV in the final-state part alone) and 0.04 eV for N (1%; 8 molecules; 0.02 eV in the final-state part alone). In tests on Al, Cu or Ru, a line moved by 0.02 eV on average and 0.07 at most with the holes twice as far apart, at the same coverage (6 holes, in PBEsol); by 0.01 eV on average and 0.02 at most with a finer k-mesh (6 holes, in PBEsol); by 0.04 eV on average and 0.14 at most with a cutoff of 600 eV and exact projectors (6 holes, in r²SCAN). At the top of a tall species the holes' distance moved one by 0.11 eV. No thicker slab of a metal was tested. No shift of a surface species from a free molecule was checked against measurements, and such a one also has the error of the face's vacuum level. The lines are for this coverage, and include the field of the species in the other cells. In three PBEsol tests outside metals, a quarter of the coverage moved a line by 0.14 to 0.37 eV, or 14 to 27% of the species' change to the vacuum level. A line also depends on its structure: bonds 0.02 Å shorter moved one molecule's Hf 4f by 0.22 eV.", "substrate": {"about": "Its own lines are of a hole in a supercell of 128 atoms of the bulk crystal, at the slab's calculated lattice. The scales' crystals have lattices of their own, so even a pure metal's line can differ a little from the one that sets its scale.", "doubt": "Ta's levels in the clean slab's middle lie 0.8 eV higher than the bulk's, from the Fermi level in r²SCAN. So the slab is probably too thin, or too distorted, and its lines and shifts may be off by as much.", "binding_energy_eV": {"Ta 4f7/2": {"r²SCAN": 24.02, "RPBE": 23.92, "PBEsol": 23.89}, "N 1s": {"r²SCAN": 398.42, "RPBE": 398.45, "PBEsol": 398.64}}, "clean_face's_work_function_eV": {"r²SCAN": 3.28, "RPBE": 3.18, "PBEsol": 3.49}, "work_function_with_the_species_in_r²SCAN_eV": 3.54}, "lines": [{"line": "B 1s", "atom": "B1", "which_is": "B in B2H6, bonded to 3 H, and to N and Ta of the surface", "atoms_like_it_with_itself": 1, "bond_lengths_ang": {"H": [1.2, 1.31, 1.33], "surface N": [1.5], "surface Ta": [2.58]}, "height_over_the_clean_face's_outermost_heavy_atom_ang": 1.6, "binding_energy_eV": {"r²SCAN": 190.73, "RPBE": 190.98, "PBEsol": 190.8}, "shifts": [{"from": "free B2H6's B bonded to 4 H and B", "eV": {"r²SCAN": -2.79, "RPBE": -2.94, "PBEsol": -2.72}, "initial-state_part_in_r²SCAN_eV": 0.31, "final-state_part_in_r²SCAN_eV": -3.1}], "in_r²SCAN": {"bader_charge_without_and_with_the_hole_e": [1.89, 0.34], "species'_gain_of_bader_electrons_with_the_hole": 1.0, "correction_for_the_hole's_images_already_included_eV": -0.01}}, {"line": "B 1s", "atom": "B2", "which_is": "B in B2H6, bonded to 4 H, and to Ta of the surface", "atoms_like_it_with_itself": 1, "bond_lengths_ang": {"H": [1.19, 1.2, 1.24, 1.29], "surface Ta": [2.92]}, "height_over_the_clean_face's_outermost_heavy_atom_ang": 2.3, "binding_energy_eV": {"r²SCAN": 189.62, "RPBE": 189.9, "PBEsol": 189.67}, "shifts": [{"from": "free B2H6's B bonded to 4 H and B", "eV": {"r²SCAN": -3.9, "RPBE": -4.02, "PBEsol": -3.85}, "initial-state_part_in_r²SCAN_eV": -0.98, "final-state_part_in_r²SCAN_eV": -2.92}], "in_r²SCAN": {"bader_charge_without_and_with_the_hole_e": [1.77, -0.06], "species'_gain_of_bader_electrons_with_the_hole": 0.5, "correction_for_the_hole's_images_already_included_eV": -0.03}}, {"line": "Ta 4f7/2", "atom": "Ta3", "which_is": "surface Ta bonded to H and 5 N, and to B of the species", "atoms_like_it_with_itself": 2, "bond_lengths_ang": {"H": [2.0], "N": [2.22, 2.23, 2.23, 2.25, 2.35], "species B": [2.58]}, "height_over_the_clean_face's_outermost_heavy_atom_ang": -0.6, "binding_energy_eV": {"r²SCAN": 23.77, "RPBE": 23.64, "PBEsol": 23.6}, "shifts": [{"from": "the substrate's own line", "eV": {"r²SCAN": -0.25, "RPBE": -0.28, "PBEsol": -0.29}, "initial-state_part_in_r²SCAN_eV": -0.39, "final-state_part_in_r²SCAN_eV": 0.14}], "in_r²SCAN": {"bader_charge_without_and_with_the_hole_e": [1.7, 1.2], "range_of_the_like_atoms'_initial-state_shifts_from_this_one_eV": [0.0, 0.08], "correction_for_the_hole's_images_already_included_eV": 0.0}}, {"line": "N 1s", "atom": "N4", "which_is": "surface N bonded to 4 Ta, and to B of the species", "atoms_like_it_with_itself": 1, "bond_lengths_ang": {"Ta": [2.21, 2.22, 2.22, 2.28], "species B": [1.5]}, "height_over_the_clean_face's_outermost_heavy_atom_ang": 0.2, "binding_energy_eV": {"r²SCAN": 398.24, "RPBE": 398.29, "PBEsol": 398.44}, "shifts": [{"from": "the substrate's own line", "eV": {"r²SCAN": -0.18, "RPBE": -0.16, "PBEsol": -0.19}, "initial-state_part_in_r²SCAN_eV": -0.53, "final-state_part_in_r²SCAN_eV": 0.35}], "in_r²SCAN": {"bader_charge_without_and_with_the_hole_e": [-1.84, -1.53], "correction_for_the_hole's_images_already_included_eV": 0.0}}], "agreement_of_the_functionals": {"shifts_whose_sign_they_agree_on": 4, "shifts_whose_sign_they_disagree_on": 0, "their_mean_span": "0.12 eV, or 7% of the shifts' mean size"}, "clean_face's_top_atoms'_binding_energies_in_r²SCAN_eV": ["N bonded to 5 Ta, 0.0 Å deep: 397.65", "Ta bonded to 5 N, 0.7 Å deep: 23.85", "N bonded to 5 Ta, 0.6 Å deep: 397.33"], "structure": {"about": "In Å, with z along the outward normal. The atoms with lines are numbered, and the rest of the species and the slab's nearest atoms follow.", "cell_ang": [[12.409, 0.0, 0.0], [0.0, 12.409, 0.0], [0.0, 0.0, 19.0]], "atoms": ["B1 0.00 0.00 0.00", "B2 -0.75 1.97 0.71", "Ta3 -1.01 -0.88 -2.20", "N4 0.44 0.54 -1.32", "H 0.78 -0.53 0.75", "H -0.80 0.68 0.82", "H -0.95 -0.87 -0.20", "H -1.48 2.25 -0.26", "H 0.35 2.42 0.70", "H -1.43 2.20 1.67", "Ta -1.02 2.05 -2.20", "Ta 1.83 2.01 -2.23", "Ta 1.86 -0.88 -2.27", "N -1.21 -0.81 -4.42", "N 0.46 -2.55 -1.97", "N -2.74 0.56 -2.14", "N -2.67 -2.54 -2.15", "N -2.67 3.67 -2.16", "Ta 0.45 0.56 -4.25", "Ta 0.25 -2.53 -4.29", "N 0.46 3.69 -1.97", "Ta -2.48 -2.55 -4.32", "N 3.51 0.57 -2.13", "Ta -2.91 0.57 -4.31", "Ta -1.02 -4.17 -2.27", "Ta -4.37 -1.07 -2.27", "Ta -4.37 2.19 -2.27", "N -1.20 1.94 -4.41"]}, "run_times": ["the ground state of a slab in VASP, in PBEsol and then RPBE and then r²SCAN (104 atoms): 2,545 s on 16 vCPUs (AMD EPYC).", "a core hole of a slab in VASP, in PBEsol and then RPBE and then r²SCAN, 4 runs (104 atoms): 2,199 to 2,978 s each on 16 vCPUs (AMD EPYC, Intel Xeon)."]}